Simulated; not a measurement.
{"formula": "Mg4CuAu5", "space_group": "P4/mmm", "property": "relaxed structure and formation energy", "method": {"name": "r²SCAN", "program": "dft", "known_error": "On alloys and other crystals with few anions or none in our tests, it missed measured formation enthalpies by 0.05 eV per atom and volumes by 1.5% on average. Its competing phases and elements may have used any of our builds. Put on one zero, their energies agreed within 0.13 meV per atom in nine of ten, but about one magnetic run in fifty ended in another state."}, "notes": ["A learned potential took the relaxation's first steps, and DFT finished it. No distortion of lower symmetry was looked for, except any that an order of spins or orbitals brings, so the crystal may be unstable against one.", "The values with spin–orbit coupling rest on a further run, with no atom moved. All the others leave it out.", "The hull is built from a list of measured and predicted phases of these elements, in the same method. Most of those were relaxed by a learned potential and then loosely by DFT, which in a few left the potential's cell as it was.", "In our tests the cohesive energies of 22 transition metals missed by 0.4 eV per atom on average, and a compound carries its elements' errors in proportion.", "The states at the Fermi level are averaged over about 0.1 eV.", "A label such as Mg1 counts that element's sites, in the structure's order.", "The formation energy is relative to hcp Mg, fcc Cu and fcc Au.", "Our list of phases has no other structure of this formula, so none was compared."], "values": {"formation_energy_eV_per_atom": -0.5, "energy_above_hull_meV_per_atom": 11, "cohesive_energy_eV_per_atom": 3.28, "band_gap_eV": 0.0, "states_at_fermi_level_per_eV_per_atom": 0.25, "unenhanced_sommerfeld_coefficient_mJ_per_K2_per_mol_of_atoms": 0.59, "density_g_per_cm3": 11.3, "volume_Å3_per_atom": 16.84, "magnetic_order": "none", "formation_energy_with_spin_orbit_eV_per_atom": -0.507, "band_gap_with_spin_orbit_eV": 0.0, "states_at_fermi_level_with_spin_orbit_per_eV_per_atom": 0.25, "dimensions_of_bonding": 3, "is_polar": false, "nearest_neighbours_Å": {"Cu–Au": 2.71, "Mg–Au": 2.79}, "neighbours": {"Mg1": "8 Au (4 at 2.79 and 4 at 2.83 Å), 1 Cu at 3.02 Å and 5 Mg (4 at 3.25 and 1 at 3.32 Å)", "Mg2": "8 Au at 2.83 Å and 6 Mg (4 at 3.25, 1 at 3.31 and 1 at 3.32 Å)", "Cu": "8 Au at 2.71 Å and 2 Mg at 3.02 Å", "Au1": "8 Mg at 2.83 Å and 6 Au (4 at 3.25 and 2 at 3.31 Å)", "Au2": "4 Cu at 2.71 Å, 4 Mg at 2.79 Å and 6 Au (1 at 2.88, 1 at 3.24 and 4 at 3.25 Å)", "Au3": "8 Mg at 2.83 Å and 6 Au (1 at 3.24, 4 at 3.25 and 1 at 3.31 Å)"}, "shortest_distances_of_other_pairs_Å": {"Cu–Cu": 3.25}, "lowest_mixture_of_other_formulas": [{"formula": "Mg2Au3", "space_group": "I4/mmm", "share_of_atoms": 0.5, "formation_energy_eV_per_atom": -0.533, "structure_is_from": "Alexandria"}, {"formula": "MgAu", "space_group": "Pm-3m", "share_of_atoms": 0.4, "formation_energy_eV_per_atom": -0.61, "structure_is_from": "the Materials Project"}, {"formula": "Cu", "share_of_atoms": 0.1}], "energy_above_that_mixture_meV_per_atom": 11}, "structure": {"cell": {"a": 3.247, "c": 15.975}, "sites": [["Mg", "2g", 0, 0, 0.1888], ["Mg", "2g", 0, 0, 0.3965], ["Cu", "1a", 0, 0, 0], ["Au", "1d", 0.5, 0.5, 0.5], ["Au", "2h", 0.5, 0.5, 0.0901], ["Au", "2h", 0.5, 0.5, 0.2928]], "relaxed_in": "r²SCAN", "before_relaxation": {"source": "a calculated one from the Alexandria database", "space_group": "P4/mmm", "cell": {"a": 3.329, "c": 15.754}, "sites": [["Mg", "2g", 0, 0, 0.189], ["Mg", "2g", 0, 0, 0.3965], ["Cu", "1a", 0, 0, 0], ["Au", "1d", 0.5, 0.5, 0.5], ["Au", "2h", 0.5, 0.5, 0.0914], ["Au", "2h", 0.5, 0.5, 0.2927]]}}, "notes_on_the_results": {"notes": ["The relaxed crystal is itself among the listed phases, one from Alexandria.", "No lower state came from starting with parallel spins."]}, "run_times": {"relaxation_and_ground_state": ["The learned potential PET-MAD, first guess at the structure, which DFT may not use (10 atoms): 13 s on 4 vCPUs (AMD EPYC).", "r²SCAN single point, 5 runs (10 atoms): from 10 s (256 k-points, light settings) to 18 s (256 k-points, spin-polarised, light settings) on 4 vCPUs (AMD EPYC), summing to 68 s.", "r²SCAN relaxation (10 atoms, 256 k-points, 5 steps): 9 s on 16 vCPUs (AMD EPYC).", "r²SCAN single point with band energies (10 atoms, 288 k-points, bands at 141 k-points): 13 s on 16 vCPUs (AMD EPYC).", "r²SCAN single point with density of states (10 atoms, 162 k-points, 1,296-point k-mesh for the density of states): 21 s on 4 vCPUs (AMD EPYC).", "r²SCAN+SOC single point with density of states (10 atoms, 162 k-points, 1,296-point k-mesh for the density of states): 24 s on 16 vCPUs (AMD EPYC).", "Together these used 19 vCPU-minutes."]}}